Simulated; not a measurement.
{"material": "amorphous Al₆₁Si₃₂Hf₇ oxide", "family": "amorphous high-κ oxides", "design": {"base": "Al", "second": "Hf", "second_percent": 7, "third": "Si", "third_percent": 32, "fourth": null, "fourth_percent": 0, "nitrogen": 0}, "nominal_atomic_percent": {"Al": 22.63, "Hf": 2.6, "O": 62.89, "Si": 11.87}, "method": "One cell of this glass, which learned potentials quenched from the melt and DFT then relaxed. One cell's values scatter about the glass's. Springs kept the hot anions from pairing. So fast a quench leaves more disorder than a real glass has, and the composition may really crystallise or unmix. VASP then calculated the cells in r²SCAN+rVV10 at one k-point, without spin. A cell counts as relaxed if no force is over 0.15 eV/Å. A learned potential proposes how the ions follow a strain or a field, and directions in which it slides are pinned. That can leave one cell's modulus a fifth too high. The moduli are Voigt's averages, an upper bound. Neighbours are counted within 1.32 times the cation's usual distance to its three nearest anions, and their means are over the cations. The mean bond length averages each kind of bond's median. The formation energy is from the elements' crystals and molecules, whose runs had their own cutoff and k-meshes, with no correction. The electrons' responses are plain r²SCAN's. The spectrum is of independent electrons on a finer mesh, with the empty bands raised by HSE06's shift. Tauc's line is fitted where α is 30,000 to 200,000 per cm, and no gap is given where it ends well below the cells' lowest transitions. The index is at 633 nm, from ε∞ in a finite field, with that spectrum's dispersion.", "check_against_measurements": {"summary": "Against measurements on dense films and bulk glasses of oxides and oxynitrides, this method's mean error, and its root-mean-square error in a change, were: density 1% low and 5% (45 cases); Young's modulus 18% low and 21% (29 cases); index 1% high and 3% (34 cases); dielectric constant κ 3% low and 37% (76 cases); Tauc gap 13% low and 23% (31 cases, and 1 with no value). Over amorphous materials of all sorts, they were 1% high and 2% for 50 bond lengths, and 1% high and 13% for 53 coordination numbers. No formation energy or thermal conductivity was compared.", "properties": {"density": {"bar": "met", "least_change_taken_as_resolved": "12%"}, "Young's modulus": {"bar": "missed, with an error in a change of 21% (23% among films), against a bar of 11% and 64% for predicting no change", "least_change_taken_as_resolved": "26%"}, "refractive index": {"bar": "missed, with an error in a change of 4.1% among films, against a bar of 3.5% and 19% for predicting no change", "least_change_taken_as_resolved": "7%"}, "dielectric constant κ": {"bar": "missed, with an error in a change of 37% (45% among films), against a bar of 15% and 90% for predicting no change", "least_change_taken_as_resolved": "57%"}, "Tauc gap": {"bar": "missed, with an error in a change of 23%, against a bar of 9% and 39% for predicting no change", "least_change_taken_as_resolved": "26%"}, "mean bond length": {"bar": "missed, with an error in a change of 2.7% among films, against a bar of 2% and 22% for predicting no change", "least_change_taken_as_resolved": "4%"}, "mean coordination number": {"bar": "missed, with an error in a change of 13% (15% among films), against a bar of 10% and 69% for predicting no change", "least_change_taken_as_resolved": "17%"}}}, "atoms_in_the_cell": {"Al": 22, "Hf": 2, "O": 61, "Si": 12}, "density_g_per_cm3": 3.18, "youngs_modulus_gpa": 118.18, "mean_coordination": 4.333, "mean_bond_length_angstrom": 1.767, "formation_energy_ev_per_atom": -3.137, "static_dielectric_constant": 6.821, "refractive_index": 1.622, "tauc_gap_ev": 5.967, "bulk_modulus_gpa": 81.571, "shear_modulus_gpa": 46.951, "electronic_dielectric_constant": 2.593, "hse06_gap_between_levels_at_gamma_ev": 4.946, "failures": [], "structure_from_the_learned_potential": {"cubic_cell_side_angstrom": 10.584, "positions_angstrom": {"Al": [[4.716, 9.912, 3.746], [1.041, 7.218, 2.379], [2.117, 6.866, 10.472], [0.962, 5.211, 7.961], [7.153, 3.52, 1.098], [10.438, 1.12, 8.14], [3.739, 5.035, 8.766], [9.459, 4.505, 10.158], [3.913, 0.982, 0.263], [3.262, 9.128, 5.952], [8.699, 8.392, 3.583], [2.335, 9.551, 1.817], [5.323, 2.087, 4.668], [2.243, 2.285, 8.306], [4.855, 2.095, 7.892], [9.318, 3.898, 6.827], [0.748, 4.404, 1.869], [0.897, 1.818, 0.693], [9.768, 0.752, 3.12], [7.296, 0.853, 2.706], [6.815, 0.751, 10.199], [7.386, 2.079, 7.29]], "Hf": [[2.087, 1.41, 5.385], [5.414, 8.421, 0.625]], "O": [[10.371, 0.896, 1.578], [3.509, 10.569, 4.802], [7.789, 3.732, 9.97], [4.894, 6.268, 4.589], [9.121, 2.027, 7.317], [5.86, 0.65, 3.65], [3.485, 5.429, 10.492], [8.462, 1.884, 3.592], [1.066, 2.922, 4.625], [8.13, 4.133, 2.398], [1.077, 1.713, 7.078], [3.657, 8.053, 10.033], [3.836, 9.227, 7.585], [0.308, 4.838, 6.288], [8.947, 5.969, 0.292], [1.893, 2.966, 1.899], [9.977, 4.507, 8.473], [4.149, 9.367, 2.171], [1.495, 6.531, 8.888], [2.336, 0.465, 0.873], [10.417, 3.506, 0.648], [6.427, 1.631, 8.719], [9.906, 8.571, 4.84], [2.329, 4.082, 8.279], [0.886, 1.794, 9.481], [0.417, 5.112, 3.465], [8.755, 3.954, 5.15], [5.935, 1.818, 6.33], [5.762, 4.417, 0.638], [8.416, 10.076, 2.967], [7.249, 7.572, 4.023], [10.186, 10.034, 8.277], [4.985, 6.772, 1.553], [9.678, 7.578, 2.287], [8.354, 8.151, 8.181], [9.722, 8.421, 10.378], [2.584, 5.01, 5.081], [8.076, 10.34, 9.711], [2.58, 6.787, 3.145], [5.15, 8.786, 5.002], [5.198, 3.935, 8.519], [6.366, 3.305, 4.052], [7.512, 3.881, 7.424], [3.693, 1.735, 9.262], [4.165, 6.493, 7.947], [5.847, 8.235, 8.948], [2.778, 7.527, 5.602], [6.957, 5.973, 8.856], [7.145, 1.689, 1.127], [3.444, 2.089, 6.827], [3.863, 4.519, 2.427], [5.337, 10.489, 0.084], [1.675, 8.205, 0.98], [1.118, 5.895, 1.089], [4.367, 2.102, 1.505], [7.363, 8.079, 0.937], [6.551, 7.167, 6.531], [1.57, 9.806, 5.985], [1.347, 9.073, 3.275], [3.662, 2.411, 4.026], [0.276, 0.485, 4.429]], "Si": [[6.782, 4.396, 8.793], [3.242, 6.418, 4.551], [8.892, 7.468, 0.806], [6.967, 7.384, 8.058], [4.543, 5.291, 1.182], [5.998, 7.385, 5.004], [7.959, 3.474, 3.862], [3.453, 2.961, 2.485], [1.065, 4.506, 4.831], [4.222, 7.995, 8.5], [9.109, 9.251, 9.14], [0.627, 9.472, 4.714]]}}, "structure_relaxed_by_dft": {"cubic_cell_side_angstrom": 10.573, "positions_angstrom": {"Al": [[4.708, 9.898, 3.74], [1.042, 7.203, 2.374], [2.107, 6.869, 10.454], [0.952, 5.212, 7.947], [7.148, 3.514, 1.09], [10.431, 1.121, 8.136], [3.734, 5.03, 8.748], [9.446, 4.502, 10.146], [3.909, 0.981, 0.26], [3.265, 9.115, 5.943], [8.695, 8.377, 3.589], [2.325, 9.543, 1.822], [5.307, 2.075, 4.67], [2.241, 2.285, 8.289], [4.848, 2.096, 7.884], [9.301, 3.891, 6.82], [0.741, 4.399, 1.861], [0.892, 1.82, 0.69], [9.76, 0.759, 3.129], [7.286, 0.846, 2.706], [6.82, 0.751, 10.186], [7.377, 2.063, 7.284]], "Hf": [[2.081, 1.409, 5.377], [5.402, 8.423, 0.625]], "O": [[10.367, 0.895, 1.587], [3.493, 10.555, 4.784], [7.789, 3.72, 9.959], [4.891, 6.248, 4.594], [9.111, 2.017, 7.313], [5.852, 0.643, 3.651], [3.482, 5.433, 10.471], [8.452, 1.888, 3.585], [1.05, 2.912, 4.601], [8.11, 4.143, 2.393], [1.067, 1.726, 7.062], [3.65, 8.05, 10.029], [3.849, 9.229, 7.573], [0.306, 4.829, 6.278], [8.925, 5.966, 0.289], [1.894, 2.968, 1.885], [9.961, 4.505, 8.462], [4.142, 9.356, 2.168], [1.486, 6.539, 8.867], [2.336, 0.468, 0.881], [10.399, 3.499, 0.647], [6.416, 1.639, 8.72], [9.896, 8.552, 4.852], [2.318, 4.083, 8.271], [0.892, 1.797, 9.472], [0.417, 5.121, 3.456], [8.736, 3.961, 5.145], [5.928, 1.804, 6.325], [5.758, 4.404, 0.609], [8.411, 10.065, 2.988], [7.239, 7.561, 4.02], [10.216, 10.015, 8.265], [5.0, 6.764, 1.543], [9.672, 7.567, 2.29], [8.35, 8.152, 8.177], [9.722, 8.415, 10.374], [2.584, 4.989, 5.069], [8.098, 10.355, 9.685], [2.581, 6.777, 3.139], [5.126, 8.768, 5.0], [5.183, 3.929, 8.502], [6.345, 3.29, 4.038], [7.5, 3.867, 7.415], [3.685, 1.735, 9.252], [4.166, 6.491, 7.94], [5.843, 8.224, 8.956], [2.77, 7.512, 5.599], [6.959, 5.962, 8.847], [7.14, 1.684, 1.129], [3.44, 2.087, 6.813], [3.87, 4.516, 2.419], [5.337, 10.484, 0.081], [1.674, 8.2, 0.983], [1.12, 5.886, 1.077], [4.37, 2.1, 1.498], [7.36, 8.099, 0.947], [6.54, 7.174, 6.533], [1.575, 9.789, 6.0], [1.347, 9.057, 3.283], [3.648, 2.403, 4.019], [0.278, 0.478, 4.435]], "Si": [[6.77, 4.382, 8.786], [3.24, 6.4, 4.546], [8.88, 7.465, 0.809], [6.965, 7.378, 8.061], [4.545, 5.287, 1.168], [5.99, 7.372, 5.006], [7.94, 3.478, 3.857], [3.452, 2.96, 2.479], [1.058, 4.496, 4.821], [4.216, 7.993, 8.494], [9.125, 9.248, 9.128], [0.631, 9.454, 4.729]]}}, "run_times": ["melt and quench on the learned potential PET-MAD-S 1.6 (with VASP's single points, to correct its pressure), 6 runs (97 to 102 atoms): 7,499 to 8,153 s each on 4 vCPUs (AMD EPYC).", "r²SCAN+rVV10 relaxation in VASP, 6 runs (97 to 102 atoms): 206 to 538 s each on 16 vCPUs (AMD EPYC, Intel Xeon).", "r²SCAN response to a field in VASP, 4 runs (97 to 102 atoms): 545 to 1,088 s each on 16 vCPUs (AMD EPYC, Intel Xeon).", "r²SCAN+rVV10 force constants in VASP, 4 runs (97 to 102 atoms): 439 to 775 s each on 16 vCPUs (AMD EPYC).", "r²SCAN+rVV10 elastic constants in VASP, 6 runs (97 to 102 atoms): 510 to 954 s each on 16 vCPUs (AMD EPYC, Intel Xeon).", "HSE06 levels in VASP, 4 runs (97 to 102 atoms): 84 to 117 s each on 16 vCPUs (AMD EPYC, Intel Xeon).", "r²SCAN optical spectrum in VASP, 4 runs (97 to 102 atoms): 301 to 527 s each on 16 vCPUs (AMD EPYC, Intel Xeon)."]}